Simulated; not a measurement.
{"material": "amorphous La₂Ti₂O₇ on GaN", "family": "amorphous insulators on GaN and silicon carbide", "design": {"channel": "GaN", "host": "Ti", "guest": "La", "share": 0.5, "nitrogen": 0}, "what": "one cell of amorphous La₂Ti₂O₇", "formula": "La18Ti18O63", "method": "Quenched from the melt with the learned potential PET-MAD, which also gave the vibrations, and relaxed with its cell in r²SCAN (our DFT code). The gap with vibrations is from one snapshot, so its difference from the gap at rest is noisy. A gap is at Γ. It passes over one filled level for every 20 anions, and up to as many empty ones that are spread over fewer than ten atoms. The optical permittivity is from r²SCAN in VASP.", "check_against_measurements": {"summary": "Barriers for holes were compared with 18 photoemission values from three groups, mostly of simple oxides on GaN. A change of insulator within one group's values was 0.63 eV off, against 1.03 eV for predicting no change, but among the metal oxides alone it was hardly better than predicting no change. Barriers for electrons failed the same check (1.6 eV off, no better than no change), and oxynitrides, the interface's own dipole and the other properties are unchecked.", "properties": {"barrier for holes": {"bar": "missed, with an error in a change of 0.63 eV, where 0.5 was allowed and predicting no change gives 1.03", "least_change_taken_as_resolved": "0.65 eV"}}, "failed": {"barrier for electrons": "an error in a change of 1.63 eV, against a bar of 0.50 and 1.60 for predicting no change"}}, "known_limit": "Against 12 measured cases on GaN and SiC, ten of this method's conduction edges were within about 0.8 eV, as often high as low. MgO's was about 3 eV too low, and that of an oxide of Al and Ti 1.5 eV too high. So a change in the barrier for electrons between insulators was no better than predicting none.", "caveats": ["By our own rule, a cell is partly crystallised if its cations' strongest Bragg peak is over half a perfect crystal's. Glassy ones have 0.15 to 0.4 of it, and some lie between.", "The hybrid's gaps of these glasses can miss those of real films by about 2 eV either way. Silica's is 9.9 eV against a measured 8.9 (Afanas'ev and Stesmans, 2000), and MgO's barriers on GaN are 2.3 eV for holes and 0.1 for electrons, against a measured 1.2 and 2.8 (Supardan and colleagues, 2019)."], "quench_ps": 14.4, "partly_crystallised": false, "density_g_cm3": 5.188, "optical_permittivity_zz": 4.46, "gap_ev": {"r2scan": 3.625, "hse06": 4.83, "dielectric_dependent_pbe0": 5.35, "dielectric_dependent_pbe0_with_vibrations": 5.252}, "cations": {"La": {"anions_around": 7.556, "median_bond_angstrom": 2.536}, "Ti": {"anions_around": 5.222, "median_bond_angstrom": 1.915}}, "largest_force_left_ev_angstrom": 0.04, "structure_from_learned_potential": {"lattice_angstrom": [[11.181, 0.0, 0.0], [0.0, 11.181, 0.0], [0.0, 0.0, 11.181]], "sites_fractional": [["O", 0.4824, 0.6181, 0.9179], ["La", 0.3027, 0.4035, 0.2454], ["La", 0.0784, 0.7016, 0.8062], ["O", 0.3259, 0.1195, 0.942], ["O", 0.5011, 0.5154, 0.2217], ["O", 0.1548, 0.3592, 0.6162], ["O", 0.0903, 0.4778, 0.1716], ["La", 0.4371, 0.7318, 0.1159], ["O", 0.5199, 0.9093, 0.0194], ["O", 0.5608, 0.3264, 0.6635], ["Ti", 0.1551, 0.2459, 0.4803], ["O", 0.0385, 0.8355, 0.3433], ["O", 0.6234, 0.0298, 0.7982], ["O", 0.5902, 0.1593, 0.0382], ["O", 0.4325, 0.252, 0.2322], ["La", 0.9458, 0.0498, 0.8608], ["O", 0.156, 0.0645, 0.7639], ["O", 0.3156, 0.5452, 0.0664], ["Ti", 0.6421, 0.5596, 0.9308], ["O", 0.5596, 0.7815, 0.2941], ["O", 0.6929, 0.5354, 0.7769], ["La", 0.8139, 0.2265, 0.4212], ["O", 0.3701, 0.3881, 0.8536], ["O", 0.424, 0.9858, 0.5401], ["Ti", 0.6362, 0.8922, 0.9155], ["O", 0.2016, 0.8748, 0.5875], ["O", 0.0472, 0.6023, 0.3796], ["O", 0.6741, 0.1226, 0.5521], ["Ti", 0.0601, 0.1851, 0.1673], ["Ti", 0.2536, 0.9757, 0.8957], ["La", 0.2092, 0.2614, 0.8183], ["Ti", 0.8428, 0.7153, 0.0112], ["O", 0.7397, 0.1405, 0.2214], ["O", 0.204, 0.0953, 0.4979], ["O", 0.1462, 0.5124, 0.919], ["O", 0.8695, 0.03, 0.4046], ["O", 0.9787, 0.7197, 0.5966], ["La", 0.7325, 0.926, 0.3004], ["O", 0.1045, 0.2604, 0.0328], ["O", 0.4239, 0.5292, 0.6126], ["O", 0.281, 0.6697, 0.8153], ["Ti", 0.292, 0.0167, 0.6349], ["La", 0.4325, 0.7462, 0.6969], ["O", 0.6943, 0.5516, 0.5445], ["Ti", 0.9213, 0.7083, 0.3119], ["Ti", 0.6803, 0.4282, 0.6492], ["La", 0.2199, 0.7408, 0.4116], ["O", 0.0278, 0.6907, 0.0235], ["Ti", 0.4666, 0.8908, 0.3975], ["Ti", 0.1488, 0.5959, 0.0816], ["O", 0.8719, 0.7896, 0.1696], ["La", 0.6151, 0.341, 0.1857], ["O", 0.961, 0.0689, 0.1071], ["O", 0.2115, 0.7061, 0.1858], ["Ti", 0.9752, 0.4462, 0.2991], ["Ti", 0.0225, 0.5696, 0.5488], ["O", 0.7715, 0.9647, 0.9891], ["O", 0.8498, 0.9648, 0.6816], ["O", 0.5401, 0.0257, 0.332], ["O", 0.6113, 0.4148, 0.9798], ["Ti", 0.7473, 0.116, 0.0624], ["La", 0.9423, 0.3883, 0.984], ["O", 0.9674, 0.5038, 0.6941], ["Ti", 0.9695, 0.3366, 0.652], ["O", 0.6739, 0.7296, 0.0086], ["La", 0.517, 0.217, 0.8411], ["O", 0.8612, 0.5496, 0.2591], ["Ti", 0.2944, 0.4734, 0.5471], ["La", 0.7724, 0.721, 0.6519], ["O", 0.8061, 0.3233, 0.6367], ["La", 0.0933, 0.8923, 0.1372], ["La", 0.545, 0.5923, 0.4045], ["La", 0.4002, 0.0613, 0.1476], ["O", 0.3493, 0.9236, 0.7762], ["O", 0.3124, 0.3244, 0.4598], ["O", 0.9934, 0.2727, 0.799], ["O", 0.8724, 0.7602, 0.8575], ["La", 0.0141, 0.9647, 0.5254], ["O", 0.3409, 0.889, 0.2975], ["O", 0.1151, 0.2841, 0.3247], ["Ti", 0.6891, 0.9954, 0.6445], ["O", 0.8233, 0.2173, 0.9633], ["O", 0.425, 0.7493, 0.4881], ["O", 0.6201, 0.7961, 0.7812], ["O", 0.1788, 0.595, 0.5871], ["La", 0.4871, 0.197, 0.4831], ["O", 0.6326, 0.3324, 0.3951], ["O", 0.8114, 0.7487, 0.4119], ["O", 0.9994, 0.1997, 0.55], ["O", 0.8139, 0.5554, 0.9953], ["O", 0.3637, 0.1668, 0.6851], ["O", 0.6497, 0.8723, 0.5467], ["O", 0.0907, 0.9084, 0.9144], ["Ti", 0.3303, 0.535, 0.9019], ["O", 0.1831, 0.0834, 0.1931], ["O", 0.954, 0.4198, 0.4684], ["O", 0.2886, 0.897, 0.0376], ["O", 0.3168, 0.5449, 0.3986], ["O", 0.9183, 0.3155, 0.211]]}, "structure_after_r2scan": {"lattice_angstrom": [[11.573, -0.333, 0.028], [-0.333, 11.232, -0.376], [0.028, -0.376, 10.782]], "sites_fractional": [["O", 0.4917, 0.6195, 0.9142], ["La", 0.3117, 0.3907, 0.2433], ["La", 0.0918, 0.7185, 0.7959], ["O", 0.3307, 0.1333, 0.9428], ["O", 0.4984, 0.4988, 0.2341], ["O", 0.1461, 0.3634, 0.6126], ["O", 0.1012, 0.465, 0.1635], ["La", 0.4232, 0.7393, 0.1204], ["O", 0.5548, 0.9054, 0.0661], ["O", 0.5485, 0.3485, 0.6432], ["Ti", 0.1524, 0.2435, 0.4767], ["O", 0.0479, 0.8439, 0.3488], ["O", 0.6393, 0.0219, 0.8594], ["O", 0.5677, 0.1844, 0.033], ["O", 0.4502, 0.2526, 0.2566], ["La", 0.9576, 0.05, 0.891], ["O", 0.1516, 0.0638, 0.7715], ["O", 0.3245, 0.5419, 0.0696], ["Ti", 0.649, 0.5532, 0.9126], ["O", 0.5575, 0.7786, 0.2996], ["O", 0.6904, 0.5342, 0.7528], ["La", 0.8234, 0.2201, 0.3909], ["O", 0.3785, 0.3834, 0.846], ["O", 0.3927, 0.9949, 0.5209], ["Ti", 0.6615, 0.8647, 0.9497], ["O", 0.1699, 0.8782, 0.5937], ["O", 0.0464, 0.6117, 0.3773], ["O", 0.6188, 0.1223, 0.6373], ["Ti", 0.0749, 0.1843, 0.1655], ["Ti", 0.2573, 0.9896, 0.8958], ["La", 0.2045, 0.269, 0.8181], ["Ti", 0.867, 0.6925, 0.0043], ["O", 0.7234, 0.1365, 0.1966], ["O", 0.1823, 0.0906, 0.4944], ["O", 0.1697, 0.4768, 0.9122], ["O", 0.84, 0.0244, 0.4029], ["O", 0.969, 0.7156, 0.6], ["La", 0.7318, 0.9161, 0.2577], ["O", 0.08, 0.2276, 0.0055], ["O", 0.4011, 0.5456, 0.6276], ["O", 0.2834, 0.6742, 0.8424], ["Ti", 0.2714, 0.021, 0.6273], ["La", 0.4386, 0.7557, 0.7182], ["O", 0.6883, 0.565, 0.5216], ["Ti", 0.9299, 0.7174, 0.3095], ["Ti", 0.6794, 0.4156, 0.5913], ["La", 0.2174, 0.7489, 0.4209], ["O", 0.0294, 0.6439, 0.9989], ["Ti", 0.472, 0.8957, 0.4014], ["Ti", 0.1596, 0.5779, 0.067], ["O", 0.9007, 0.7857, 0.1592], ["La", 0.6189, 0.3507, 0.1827], ["O", 0.9837, 0.0542, 0.1451], ["O", 0.2088, 0.7091, 0.1711], ["Ti", 0.9778, 0.4564, 0.2888], ["Ti", 0.0155, 0.5695, 0.5493], ["O", 0.7859, 0.961, 0.0171], ["O", 0.8404, 0.9726, 0.6959], ["O", 0.5575, 0.0247, 0.3476], ["O", 0.6066, 0.4122, 0.9657], ["Ti", 0.7096, 0.1122, 0.0286], ["La", 0.9438, 0.3865, 0.9778], ["O", 0.972, 0.5017, 0.6985], ["Ti", 0.9613, 0.3357, 0.6465], ["O", 0.6985, 0.7174, 0.0186], ["La", 0.5156, 0.228, 0.8232], ["O", 0.8753, 0.5549, 0.2369], ["Ti", 0.2797, 0.4807, 0.5491], ["La", 0.7694, 0.7236, 0.6502], ["O", 0.8035, 0.3216, 0.6209], ["La", 0.1228, 0.8997, 0.1489], ["La", 0.5266, 0.6078, 0.4162], ["La", 0.4198, 0.0671, 0.1448], ["O", 0.3406, 0.9322, 0.7641], ["O", 0.3085, 0.3261, 0.4625], ["O", 0.9844, 0.2681, 0.7889], ["O", 0.8864, 0.7593, 0.8591], ["La", 0.9883, 0.9698, 0.5256], ["O", 0.3543, 0.8844, 0.2866], ["O", 0.1164, 0.2867, 0.321], ["Ti", 0.6782, 0.9926, 0.6876], ["O", 0.8176, 0.2076, 0.9636], ["O", 0.4123, 0.7611, 0.4997], ["O", 0.6293, 0.7911, 0.7981], ["O", 0.1696, 0.6029, 0.592], ["La", 0.4814, 0.1975, 0.4863], ["O", 0.6551, 0.3341, 0.4229], ["O", 0.8197, 0.7695, 0.4046], ["O", 0.9926, 0.2025, 0.5285], ["O", 0.8117, 0.5361, 0.9724], ["O", 0.3481, 0.1723, 0.6782], ["O", 0.6226, 0.8689, 0.5814], ["O", 0.1016, 0.9092, 0.9294], ["Ti", 0.3456, 0.532, 0.8974], ["O", 0.2081, 0.1067, 0.1779], ["O", 0.9475, 0.4257, 0.4574], ["O", 0.3107, 0.9068, 0.0275], ["O", 0.3036, 0.5455, 0.3969], ["O", 0.9192, 0.3161, 0.2056]]}, "run_times": ["r²SCAN and HSE06 on the channel's crystal in our DFT code (4 atoms): 11 s on 16 vCPUs (Intel Xeon).", "melt, quench and vibrations of the glass with PET-MAD, 6 runs (99 atoms): 1,944 to 2,293 s each on 4 vCPUs (AMD EPYC).", "r²SCAN relaxation of the glass in our DFT code, 6 runs (99 atoms): 175 to 718 s each on 16 vCPUs (AMD EPYC, Intel Xeon).", "levels of the glass in our DFT code, once with HSE06 and twice with dielectric-dependent PBE0, 6 runs (99 atoms): 275 to 429 s each on 16 vCPUs (AMD EPYC, Intel Xeon).", "melt and quench of the insulator on the channel with PET-MAD, 10 runs (276 atoms): 981 to 1,899 s each on 16 vCPUs (AMD EPYC).", "r²SCAN relaxation of the stack in our DFT code, 10 runs (366 atoms): 310 to 1,060 s each on 16 vCPUs (AMD EPYC, Intel Xeon)."]}